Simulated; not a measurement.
{"case": "Al in place of Ge or Si at the interface of Si₀.₅Ge₀.₅ on Si(111)", "method": "The results below are calculated by density functional theory, and not measured. Each follows the name of its functional. The learned potential PET-MAD relaxed 264 starting structures. From its lowest and displacements of the best, r²SCAN in our DFT code (PAW, 500 eV, Gaussian smearing of 0.1 eV) relaxed 29 to 0.02 eV/Å on a shifted 3×3 k-mesh, and gave the listed sites' values on 9×9. The cell keeps the clean superlattice's size. HSE06, also in our DFT code, ran on the whole cell at r²SCAN's structures. Its value is its difference from r²SCAN on 3×3, added to r²SCAN's. Taking that on 2×2 instead moves the energies and shifts that are given by up to 0.02 eV. Band edges are the bulk crystal's in the same functional, placed in the cell by the potential at its atoms. For the lower density, only each region's lowest site, and any undistorted rival of a distorted one, were relaxed again by r²SCAN in a wider cell, with spin where they had it and values on 4×4. The meshes leave a change of under about 0.03 eV between the densities unresolved. A site has spin only where a moment is given. Nothing has spin–orbit coupling.", "check_against_measurements": "Eight partition energies, of B, P and As between Si or Ge and SiGe and of Be and Zn at junctions on GaAs and InP, were compared with values worked out from measured concentrations, after scaling to the measured alloy where that differed. r²SCAN had the preferred side right in all eight and missed them by 0.05 eV (root mean square), and HSE06 by 0.07 eV, against 0.12 eV for guessing no preference. Arsenic was tested only against Ge, and the values on Si are means over two ordered alloys, of which that with 25% Ge gave P no preference. No measurement tested the segregation energies to the interface itself, the shifts, the offsets, any interstitial, any other dopant or host, or any other sort of junction.", "numerical_checks": "In 13 cases at such junctions, r²SCAN single points in VASP came within 0.02 eV of our DFT code's for one segregation energy each and any shift, and a finer k-mesh moved those by up to 0.02 eV. A longer search found no lower site for that energy. In eight more, with Li, Na, Cu, Br, Tl, Pb, Sc and Cd, r²SCAN in VASP came within 0.03 eV.", "limits": "This is one ordered interface at 0 K, with one dopant atom in each cell. It has no steps, dislocations, vacancies, clusters or second phases, which can dominate a real sample, and nothing tests whether so much of the dopant would dissolve.", "interface": "Calculated figures here are r²SCAN's, unless another method is named. The cell is a coherent (111) superlattice of 28 Å of Si and 29 Å of Si₀.₅Ge₀.₅, in the diamond structure, at r²SCAN's lattice constant of Si (a = 5.444 Å). The Si₀.₅Ge₀.₅ is compressed by 1.9% in the plane. The Si₀.₅Ge₀.₅ is an ordered stand-in for the random alloy, in which every atom has two Ge and two Si neighbours. The interfaces lie between bilayers. The atoms and the period were relaxed in r²SCAN from the ideal lattice's sites. No intermixed or stepped interface was tried, and there are no dislocations.", "definitions": "The segregation energy is that of the cell with Al on the lowest site found at the interface, less that with it on the lowest found in one side's interior, both in place of Ge or Si. It is negative where the dopant prefers the interface, which reaches from about 4.5 Å under the boundary to 3.2 Å over it. The boundary is the height at which Si, below, meets Si₀.₅Ge₀.₅. The energies in sites count from that lowest site at the interface. Every cell is neutral and has one dopant, so in an interior too the dopants form a sheet. Its carriers can pass to the other side, 1 to 2 nm away, so that reference isn't a bulk crystal's at a set Fermi level. The shift is the rise that the dopant gives to the bands of Si₀.₅Ge₀.₅ against those of Si, from the electrostatic potential at each side's deep atoms, followed along its slope to the boundary. Only one of the cell's two interfaces is doped. An offset is the edge of Si₀.₅Ge₀.₅ less that of Si. Al was also tried as an interstitial, with DFT only where the potential put that near the lowest. Sites that replace different atoms are compared at the chemical potentials that the crystals Si and SiGe set.", "warnings": ["The alloy is one ordered arrangement. In r²SCAN two such alloys on Si departed from a steady trend with Ge by about 0.1 eV in the conduction offset and 0.06 eV in donors' energies, so smaller values needn't have a random alloy's sign."], "dopant_density_in_1e14_per_cm2": 1.95, "segregation_energy_eV": {"from the interior of Si": {"r2SCAN": -0.31, "HSE06": -0.34}, "from the interior of Si₀.₅Ge₀.₅": {"r2SCAN": 0.05, "HSE06": 0.03}}, "band_offset_shift_eV": {"r2SCAN": null, "HSE06": null}, "lowest_site_at_the_interface": {"relaxed_in": "r2SCAN", "place": "the second atomic layer of Si₀.₅Ge₀.₅", "sort": "in place of Si", "height_over_the_boundary_A": 2.1, "neighbours": "2 Si at 2.39 to 2.41 Å and 2 Ge at 2.43 Å", "replaces_atom": 77}, "partition_energy_eV": {"inside Si₀.₅Ge₀.₅ less inside Si": {"r2SCAN": -0.35, "HSE06": -0.37}}, "band_offsets_eV": {"r2SCAN": {"clean": {"valence": 0.41, "conduction": 0.07}}, "HSE06": {"clean": {"valence": 0.45, "conduction": 0.04}}}, "at_a_lower_density_in_r2SCAN": {"dopant_density_in_1e14_per_cm2": 0.65, "segregation_energy_eV": {"from the interior of Si": -0.27, "from the interior of Si₀.₅Ge₀.₅": 0.07}, "band_offset_shift_eV": null, "neighbours_at_the_interface": "2 Ge at 2.41 Å and 2 Si at 2.41 Å"}, "sites": [{"relaxed_in": "r2SCAN", "place": "the interior of Si", "sort": "in place of Si", "height_over_the_boundary_A": -14.6, "neighbours": "4 Si at 2.41 to 2.43 Å", "replaces_atom": 33, "counts_as_the_interface": false, "energy_eV": {"r2SCAN": 0.31, "HSE06": 0.34}}, {"relaxed_in": "r2SCAN", "place": "the sixth atomic layer of Si", "sort": "in place of Si", "height_over_the_boundary_A": -8.3, "neighbours": "4 Si at 2.41 to 2.43 Å", "replaces_atom": 49, "counts_as_the_interface": false, "energy_eV": {"r2SCAN": 0.3}}, {"relaxed_in": "r2SCAN", "place": "the third atomic layer of Si", "sort": "in place of Si", "height_over_the_boundary_A": -4.3, "neighbours": "4 Si at 2.40 to 2.42 Å", "replaces_atom": 62, "counts_as_the_interface": true, "energy_eV": {"r2SCAN": 0.27}, "band_offset_shift_eV": {"r2SCAN": null}}, {"relaxed_in": "r2SCAN", "place": "the first atomic layer of Si", "sort": "in place of Si", "height_over_the_boundary_A": -1.2, "neighbours": "3 Si at 2.40 to 2.42 Å and 1 Ge at 2.43 Å", "replaces_atom": 71, "counts_as_the_interface": true, "energy_eV": {"r2SCAN": 0.16}, "band_offset_shift_eV": {"r2SCAN": null}}, {"relaxed_in": "r2SCAN", "place": "the first atomic layer of Si₀.₅Ge₀.₅", "sort": "in place of Si", "height_over_the_boundary_A": 1.1, "neighbours": "2 Si at 2.40 to 2.41 Å and 2 Ge at 2.42 to 2.43 Å", "replaces_atom": 73, "counts_as_the_interface": true, "energy_eV": {"r2SCAN": 0.02}, "band_offset_shift_eV": {"r2SCAN": null}}, {"relaxed_in": "r2SCAN", "place": "the second atomic layer of Si₀.₅Ge₀.₅", "sort": "in place of Si", "height_over_the_boundary_A": 2.0, "neighbours": "2 Si at 2.40 Å and 2 Ge at 2.42 to 2.43 Å", "replaces_atom": 78, "counts_as_the_interface": true, "energy_eV": {"r2SCAN": 0.01, "HSE06": 0.04}, "band_offset_shift_eV": {"r2SCAN": null, "HSE06": null}}, {"relaxed_in": "r2SCAN", "place": "the second atomic layer of Si₀.₅Ge₀.₅", "sort": "in place of Ge", "height_over_the_boundary_A": 2.1, "neighbours": "2 Si at 2.40 to 2.41 Å and 2 Ge at 2.43 Å", "replaces_atom": 79, "counts_as_the_interface": true, "energy_eV": {"r2SCAN": 0.03}, "band_offset_shift_eV": {"r2SCAN": null}}, {"relaxed_in": "r2SCAN", "place": "the second atomic layer of Si₀.₅Ge₀.₅", "sort": "in place of Si", "height_over_the_boundary_A": 2.1, "neighbours": "2 Si at 2.39 to 2.41 Å and 2 Ge at 2.43 Å", "replaces_atom": 77, "counts_as_the_interface": true, "energy_eV": {"r2SCAN": 0.0, "HSE06": 0.0}, "band_offset_shift_eV": {"r2SCAN": null, "HSE06": null}}, {"relaxed_in": "r2SCAN", "place": "the interior of Si₀.₅Ge₀.₅", "sort": "in place of Si", "height_over_the_boundary_A": 14.0, "neighbours": "2 Si at 2.40 to 2.42 Å and 2 Ge at 2.42 Å", "replaces_atom": 105, "counts_as_the_interface": false, "energy_eV": {"r2SCAN": -0.05, "HSE06": -0.03}}, {"relaxed_in": "r2SCAN", "place": "the interior of Si₀.₅Ge₀.₅", "sort": "in place of Ge", "height_over_the_boundary_A": 14.0, "neighbours": "2 Ge at 2.41 to 2.42 Å and 2 Si at 2.41 to 2.42 Å", "replaces_atom": 106, "counts_as_the_interface": false, "energy_eV": {"r2SCAN": -0.02}}], "change_in_an_electrons_potential_energy": {"about": "In r²SCAN, with the dopant on that lowest site: the median over the other atoms in slices of 4 Å, against the deep atoms of Si.", "height_over_the_boundary_A": [-27, -22, -17, -14, -10, -6, -2, 2, 6, 10, 15, 18, 22, 26], "eV": [-0.09, -0.06, -0.02, 0.0, 0.02, 0.07, 0.11, 0.1, 0.04, -0.06, -0.1, -0.13, -0.13, -0.12]}, "why_null": ["For r²SCAN's shift, HSE06's shift, the lower density's shift and a shift in sites: the doped cell has a partly filled band or bent bands, so that the shift depends on where it's read."], "structures": {"about": "Cartesian positions in Å, both relaxed in r²SCAN. The doped one has the lowest site at the interface, and began from PET-MAD's relaxed structure. Atoms count from 1.", "cell": [[7.6995, 0.0, 0.0], [-3.8497, 6.668, 0.0], [0.0, 0.0, 57.3353]], "boundary_z": 27.82, "clean": ["Si 3.849 0.006 0.681", "Si -1.934 3.334 0.719", "Si 1.935 3.334 0.684", "Si 0.000 -0.005 0.722", "Si 0.005 2.226 1.476", "Si -1.918 5.559 1.490", "Si 1.918 5.554 1.479", "Si 3.846 2.219 1.494", "Si 0.002 2.225 3.837", "Si -1.921 5.558 3.847", "Si 1.920 5.555 3.838", "Si 3.847 2.220 3.849", "Si 1.923 1.111 4.634", "Si 5.777 1.110 4.624", "Si 3.849 4.446 4.624", "Si 0.001 4.444 4.634", "Si 1.923 1.111 6.990", "Si 5.776 1.111 6.983", "Si 3.849 4.446 6.983", "Si 0.000 4.444 6.989", "Si 3.850 0.000 7.771", "Si -1.926 3.333 7.771", "Si 1.926 3.334 7.774", "Si -0.001 -0.001 7.773", "Si 3.849 0.000 10.129", "Si -1.926 3.333 10.129", "Si 1.925 3.334 10.131", "Si -0.001 -0.001 10.130", "Si -0.001 2.222 10.915", "Si -1.925 5.556 10.915", "Si 1.924 5.556 10.916", "Si 3.849 2.222 10.916", "Si -0.001 2.222 13.273", "Si -1.926 5.556 13.273", "Si 1.924 5.556 13.273", "Si 3.849 2.222 13.273", "Si 1.924 1.111 14.059", "Si 5.774 1.111 14.059", "Si 3.849 4.445 14.059", "Si -0.001 4.445 14.059", "Si 1.924 1.111 16.417", "Si 5.773 1.111 16.415", "Si 3.848 4.445 16.417", "Si -0.001 4.445 16.416", "Si 3.849 -0.001 17.203", "Si -1.925 3.333 17.201", "Si 1.923 3.334 17.203", "Si -0.002 0.000 17.202", "Si 3.849 -0.001 19.561", "Si -1.926 3.333 19.558", "Si 1.922 3.334 19.561", "Si -0.003 0.000 19.558", "Si -0.002 2.221 20.348", "Si -1.928 5.556 20.342", "Si 1.925 5.556 20.349", "Si 3.849 2.223 20.343", "Si -0.003 2.221 22.707", "Si -1.929 5.556 22.698", "Si 1.925 5.557 22.708", "Si 3.849 2.224 22.698", "Si 1.928 1.109 23.485", "Si 5.769 1.112 23.493", "Si 3.851 4.442 23.494", "Si -0.004 4.447 23.483", "Si 1.929 1.109 25.842", "Si 5.766 1.114 25.853", "Si 3.852 4.442 25.856", "Si -0.006 4.449 25.838", "Si 3.848 -0.005 26.650", "Si -1.917 3.334 26.647", "Si 1.914 3.334 26.613", "Si -0.001 0.005 26.610", "Si 3.831 -0.016 29.013", "Si -1.897 3.345 29.009", "Ge 1.891 3.325 29.007", "Ge 0.019 0.018 29.002", "Si -0.025 2.229 29.863", "Si -1.913 5.544 29.814", "Ge 1.910 5.573 29.867", "Ge 3.872 2.216 29.812", "Si -0.023 2.210 32.226", "Ge -1.953 5.546 32.211", "Si 1.948 5.569 32.261", "Ge 3.871 2.238 32.247", "Ge 1.904 1.124 33.081", "Si 5.791 1.102 33.052", "Si 3.832 4.455 33.085", "Ge 0.017 4.436 33.043", "Si 1.944 1.122 35.480", "Ge 5.750 1.103 35.447", "Si 3.831 4.435 35.451", "Ge 0.018 4.459 35.477", "Si 3.830 0.011 36.308", "Ge -1.947 3.348 36.316", "Si 1.943 3.324 36.272", "Ge 0.019 -0.010 36.275", "Si 3.829 -0.010 38.675", "Si -1.906 3.345 38.712", "Ge 1.901 3.325 38.669", "Ge 0.019 0.013 38.708", "Si -0.018 2.234 39.535", "Si -1.905 5.547 39.502", "Ge 1.901 5.570 39.541", "Ge 3.868 2.212 39.504", "Si -0.020 2.213 41.903", "Ge -1.947 5.548 41.898", "Si 1.943 5.567 41.938", "Ge 3.868 2.235 41.936", "Ge 1.901 1.125 42.769", "Si 5.795 1.101 42.729", "Si 3.832 4.457 42.762", "Ge 0.018 4.434 42.732", "Si 1.943 1.122 45.165", "Ge 5.753 1.102 45.126", "Si 3.831 4.436 45.129", "Ge 0.019 4.457 45.165", "Si 3.831 0.012 45.989", "Ge -1.949 3.347 45.998", "Si 1.946 3.323 45.955", "Ge 0.019 -0.012 45.961", "Si 3.830 -0.009 48.356", "Si -1.907 3.344 48.395", "Ge 1.905 3.324 48.351", "Ge 0.020 0.011 48.393", "Si -0.016 2.235 49.214", "Si -1.903 5.546 49.187", "Ge 1.900 5.569 49.220", "Ge 3.868 2.210 49.191", "Si -0.018 2.214 51.580", "Ge -1.943 5.547 51.586", "Si 1.942 5.566 51.615", "Ge 3.868 2.233 51.625", "Ge 1.897 1.125 52.456", "Si 5.800 1.098 52.406", "Si 3.830 4.459 52.439", "Ge 0.023 4.431 52.422", "Si 1.938 1.123 54.853", "Ge 5.762 1.098 54.800", "Si 3.825 4.440 54.803", "Ge 0.024 4.452 54.857", "Si 3.834 0.016 55.653", "Ge -1.958 3.345 55.661", "Si 1.955 3.322 55.658", "Ge 0.020 -0.018 55.666"], "doped": ["Si 3.839 0.012 0.692", "Si -1.944 3.340 0.729", "Si 1.925 3.340 0.695", "Si -0.010 0.001 0.733", "Si -0.006 2.232 1.484", "Si -1.928 5.565 1.498", "Si 1.908 5.560 1.487", "Si 3.836 2.225 1.502", "Si -0.006 2.230 3.843", "Si -1.929 5.563 3.853", "Si 1.912 5.559 3.843", "Si 3.838 2.225 3.854", "Si 1.914 1.116 4.636", "Si 5.769 1.115 4.627", "Si 3.841 4.450 4.627", "Si -0.007 4.448 4.636", "Si 1.916 1.114 6.990", "Si 5.768 1.114 6.983", "Si 3.841 4.449 6.983", "Si -0.007 4.447 6.989", "Si 3.843 0.003 7.769", "Si -1.933 3.336 7.768", "Si 1.919 3.337 7.771", "Si -0.008 0.002 7.770", "Si 3.844 0.002 10.124", "Si -1.932 3.336 10.123", "Si 1.919 3.336 10.125", "Si -0.007 0.001 10.124", "Si -0.006 2.224 10.905", "Si -1.931 5.558 10.907", "Si 1.919 5.558 10.908", "Si 3.844 2.224 10.908", "Si -0.005 2.223 13.260", "Si -1.930 5.557 13.262", "Si 1.920 5.557 13.263", "Si 3.844 2.223 13.263", "Si 1.920 1.111 14.045", "Si 5.770 1.111 14.044", "Si 3.845 4.445 14.048", "Si -0.005 4.444 14.044", "Si 1.919 1.110 16.400", "Si 5.771 1.110 16.398", "Si 3.845 4.444 16.404", "Si -0.004 4.442 16.398", "Si 3.846 -0.003 17.177", "Si -1.928 3.331 17.184", "Si 1.920 3.332 17.186", "Si -0.005 -0.001 17.184", "Si 3.847 -0.004 19.529", "Si -1.927 3.330 19.539", "Si 1.919 3.331 19.543", "Si -0.005 -0.001 19.540", "Si -0.004 2.219 20.332", "Si -1.926 5.555 20.314", "Si 1.920 5.556 20.322", "Si 3.848 2.216 20.315", "Si -0.004 2.219 22.692", "Si -1.925 5.556 22.667", "Si 1.920 5.558 22.677", "Si 3.849 2.215 22.667", "Si 1.929 1.106 23.464", "Si 5.767 1.109 23.476", "Si 3.850 4.440 23.436", "Si -0.005 4.447 23.464", "Si 1.929 1.108 25.821", "Si 5.765 1.113 25.837", "Si 3.853 4.440 25.780", "Si -0.007 4.448 25.821", "Si 3.846 -0.006 26.641", "Si -1.935 3.344 26.612", "Si 1.930 3.343 26.580", "Si -0.002 -0.015 26.576", "Si 3.823 -0.011 29.009", "Si -1.936 3.375 28.957", "Ge 1.891 3.320 28.957", "Ge 0.028 0.011 28.951", "Al -0.064 2.240 29.925", "Si -1.936 5.543 29.801", "Ge 1.912 5.573 29.863", "Ge 3.864 2.237 29.800", "Si -0.039 2.209 32.337", "Ge -1.966 5.552 32.212", "Si 1.930 5.578 32.270", "Ge 3.857 2.241 32.247", "Ge 1.901 1.122 33.127", "Si 5.764 1.105 33.104", "Si 3.815 4.461 33.094", "Ge -0.001 4.450 33.088", "Si 1.941 1.122 35.521", "Ge 5.709 1.099 35.492", "Si 3.813 4.443 35.465", "Ge -0.001 4.486 35.517", "Si 3.805 0.019 36.388", "Ge -1.968 3.357 36.340", "Si 1.923 3.334 36.295", "Ge -0.004 -0.001 36.296", "Si 3.810 -0.002 38.739", "Si -1.926 3.356 38.736", "Ge 1.885 3.334 38.693", "Ge 0.001 0.020 38.729", "Si -0.039 2.244 39.560", "Si -1.932 5.553 39.542", "Ge 1.888 5.576 39.578", "Ge 3.848 2.227 39.541", "Si -0.037 2.222 41.927", "Ge -1.969 5.554 41.934", "Si 1.929 5.575 41.971", "Ge 3.851 2.248 41.969", "Ge 1.882 1.134 42.797", "Si 5.776 1.111 42.758", "Si 3.812 4.466 42.804", "Ge 0.000 4.443 42.760", "Si 1.926 1.131 45.191", "Ge 5.737 1.111 45.153", "Si 3.814 4.445 45.165", "Ge 0.003 4.465 45.190", "Si 3.814 0.021 46.014", "Ge -1.965 3.356 46.026", "Si 1.927 3.332 45.985", "Ge 0.002 -0.001 45.989", "Si 3.814 0.000 48.379", "Si -1.921 3.353 48.420", "Ge 1.889 3.331 48.377", "Ge 0.005 0.020 48.418", "Si -0.033 2.244 49.240", "Si -1.918 5.555 49.211", "Ge 1.884 5.578 49.243", "Ge 3.853 2.219 49.214", "Si -0.032 2.222 51.602", "Ge -1.957 5.555 51.606", "Si 1.928 5.574 51.635", "Ge 3.855 2.240 51.645", "Ge 1.884 1.133 52.474", "Si 5.786 1.106 52.425", "Si 3.816 4.468 52.457", "Ge 0.009 4.439 52.441", "Si 1.926 1.130 54.868", "Ge 5.750 1.105 54.816", "Si 3.813 4.448 54.818", "Ge 0.012 4.460 54.873", "Si 3.822 0.024 55.667", "Ge -1.970 3.353 55.674", "Si 1.944 3.330 55.671", "Ge 0.008 -0.010 55.679"]}, "run_times": ["r²SCAN relaxation in our DFT code, 30 runs (144 atoms): 94 to 228 s each on 16 vCPUs (AMD EPYC).", "search of the dopant's sites with the learned potential PET-MAD (144 atoms): 287 s on 16 vCPUs (Intel Xeon).", "r²SCAN single point in our DFT code, 22 runs (2 to 144 atoms): 4 to 294 s each on 16 vCPUs (AMD EPYC, Intel Xeon).", "r²SCAN single point in our DFT code, 11 runs (144 atoms): 152 to 413 s each on 32 vCPUs (AMD EPYC, Intel Xeon).", "HSE06 single point in our DFT code, 5 runs (144 atoms): 124 to 168 s each on 32 vCPUs (AMD EPYC).", "HSE06 single point in our DFT code, 5 runs (144 atoms): 73 to 129 s each on 16 vCPUs (AMD EPYC).", "r²SCAN relaxation in our DFT code, 4 runs (432 atoms): 217 to 402 s each on 32 vCPUs (AMD EPYC).", "r²SCAN single point in our DFT code, 4 runs (432 atoms): 240 to 719 s each on 60 vCPUs (AMD EPYC, Intel Xeon).", "r²SCAN band edges of a bulk crystal in our DFT code, 4 runs (2 to 8 atoms): 4 to 33 s each on 16 vCPUs (AMD EPYC).", "HSE06 band edges of a bulk crystal in our DFT code, 2 runs (2 to 8 atoms): 6 to 48 s each on 16 vCPUs (AMD EPYC)."]}